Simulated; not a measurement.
{"formula": "Hf3ZnAl3", "space_group": "C2/m", "property": "orbital make-up of the electronic states", "method": {"name": "r²SCAN, with Löwdin's projections of the states", "program": "our DFT code", "known_error": "In our tests on 61 crystals, our DFT code and VASP agreed within 0.05 eV on a centre and 1 point on a share nine times in ten, but another choice of orbitals often changes a share by 10 to 60% of itself, and typically moves a centre by 0.1 eV, or by 0.3 for an early metal's d and 0.7 for a metal's p."}, "notes": ["Our DFT code projects the states on free atoms' orbitals, made orthogonal by Löwdin's method, and our own script averages over energy, so counts and shares are approximate.", "A shell's centre is the mean energy of the middle 80% of its filled states, over all its element's atoms, and its marks are the means around their 10% and 90% points. Its count includes its share of the bonds, so a formally empty shell has one too.", "In our tests against measurement (in arXiv:1505.05245 and arXiv:2007.11150), r²SCAN put the d states of Zn and Cd 1.6 to 3.2 eV too high.", "Energies are from the Fermi level, and states are counted down to −17 eV. A shell may have gaps between its marks, so its centre is a mean and needn't be a level. Weight in a distant band can pull a mark far out, and the centre too.", "Densities of states are of both spins, and are converged to about 5%, except beside narrow peaks and in dips. Those at the Fermi level are averaged over about 0.1 eV, so beside a steep edge they take in its tail.", "The rest of the states lies in shells that aren't named, such as most elements' outer s, or in no orbital, as between the atoms. Most metals' empty p shells aren't projected on, so their neighbours' counts and shares take in part of that weight.", "These states are calculated without spin–orbit coupling, which would split Hf 5d."], "structure": {"cell": {"a": 10.794, "b": 3.32, "c": 14.798, "beta": 107.41}, "sites": [["Hf", "4i", 0.0108, 0, 0.1313], ["Hf", "4i", 0.1333, 0, 0.4266], ["Hf", "4i", 0.2543, 0, 0.7293], ["Zn", "4i", 0.2922, 0, 0.1312], ["Al", "4i", 0.3621, 0, 0.9741], ["Al", "4i", 0.3981, 0, 0.4243], ["Al", "4i", 0.4818, 0, 0.2785]], "relaxed_in": "r²SCAN", "starting_structure": "a calculated one from the Alexandria database"}, "values": {"filled_shells": {"Hf 5d": {"electrons_per_atom": 3.2, "centre_eV": -1.83, "lower_mark_eV": -5.1, "upper_mark_eV": -0.4}, "Zn 3d": {"electrons_per_atom": 9.9, "centre_eV": -7.78, "lower_mark_eV": -8.0, "upper_mark_eV": -7.5}, "Al 3p": {"electrons_per_atom": 2.4, "centre_eV": -3.07, "lower_mark_eV": -6.9, "upper_mark_eV": -0.9}}, "states_at_the_fermi_level_per_eV_per_atom": 0.46, "mean_states_per_eV_per_atom_in_ranges_from_the_fermi_level": {"−1.5 to 0 eV": 0.69, "−0.3 to 0 eV": 0.51, "0 to 0.3 eV": 0.38, "0 to 1.5 eV": 0.42}, "shares_at_the_fermi_level_percent": {"Hf 5d": 73, "Al 3p": 17, "Zn 3d": 1, "the rest": 9}, "states_at_the_fermi_level_per_eV_per_atom_of_its_element": {"Hf 5d": 0.78, "Zn 3d": 0.018, "Al 3p": 0.18}}, "ground_state": {"method": "r²SCAN", "program": "our DFT code", "energy_above_hull_meV_per_atom": 73, "magnetic_order": "none"}, "notes_on_the_results": {"notes": ["Within 1.5 eV of the Fermi level the density of states, per eV and atom and averaged over about 0.1 eV, is highest (0.90) at −0.70 eV. It stays above half of that from −2.93 to +0.03 eV, which reaches beyond those 1.5 eV. Within 1.5 eV of the Fermi level it is lowest (0.31) at +0.35 eV."]}, "run_times": {"this_property": ["Our DFT code, r²SCAN single point with density of states (14 atoms, 11×11×11 k-mesh, 21×21×21 k-mesh for the density of states): 7.8 min on 16 vCPUs (Intel Xeon)."]}}